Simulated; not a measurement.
{"formula": "Ca3Cu2Al7", "space_group": "R-3m", "property": "pair of antisites", "of": {"defect": "Al and Cu on each other's sites", "charge": 0}, "method": {"name": "r²SCAN supercell, relaxed in a fixed cell", "program": "dft", "known_error": "It wasn't checked against measurement; in our tests larger cells changed it by up to 0.52 eV, and may change it by more where the two atoms aren't neighbours or leave their sites."}, "notes": ["Two nearby atoms of unlike elements, from among Al, Ca and Cu, were exchanged in a supercell of 48 atoms that repeats every 10.7 Å, and all atoms were relaxed in the fixed cell.", "An element's sites are numbered in the order in which the structure lists them."], "structure": {"cell": {"a": 5.556, "c": 25.656}, "sites": [["Ca", "3a", 0, 0, 0], ["Ca", "6c", 0, 0, 0.1431], ["Cu", "6c", 0, 0, 0.3349], ["Al", "3b", 0, 0, 0.5], ["Al", "18h", 0.1649, 0.8351, 0.2566]], "relaxed_in": "r²SCAN", "starting_structure": "a calculated one from the Materials Project"}, "values": {"energy_to_exchange_two_nearby_atoms_eV": 0.54}, "ground_state": {"method": "r²SCAN", "program": "dft", "energy_above_hull_meV_per_atom": 3, "magnetic_order": "none"}, "notes_on_the_results": {"notes": ["The cheapest pair that stays exchanged is Al2–Cu (2.52 Å), whose exchange takes 0.54 eV.", "The mean distance to the atoms that were nearest to each site goes from 2.72 to 2.66 Å with Cu on Al2's site (1 Cu and 6 Al, which end at 2.48 to 2.80 Å) and from 2.54 to 2.64 Å with Al on Cu's site (1 Cu and 5 Al, which end at 2.48 to 2.73 Å). The only distance that shortens by 0.4 Å or more, to under 3.6 Å, is Al–Cu, from 3.21 to 2.77 Å.", "A learned potential (PET-OMat) gave DFT its first guesses, and found no other low minimum by pushing the atoms around this pair, leaving aside any in which it goes back. Also relaxed: Al2–Cu (2.56 Å), 0.04 eV higher; Al1–Cu (4.23 Å), 0.17 eV higher; Ca1–Cu (6.42 Å) from a pushed guess, 4.60 eV higher; Ca1–Cu (6.42 Å) from its first guess, 4.87 eV higher. Part of that comparison is only on the relaxation's coarser k-points. Ca1–Cu (3.21 Å) doesn't count, since on relaxing one of the two atoms goes back to its own site. Further pairs were relaxed only with that potential, which puts Al2–Ca2 (3.32 Å), Al1–Ca2 (3.26 Å), Al2–Ca2 (3.26 Å) and 5 more higher, though it can misrank them."]}, "run_times": {"this_property": ["The learned potential PET-OMat, relaxations of a supercell with an antisite pair, 2 runs (48 atoms): 39 s (12 defect positions) and 39 s (1 defect position) on 16 vCPUs.", "r²SCAN relaxation in a fixed cell, 8 runs (48 atoms, 3×3×3 k-mesh): from 19 s (4 steps) to 1.8 min (16 steps) on 16 vCPUs, summing to 6.5 min.", "r²SCAN single point, 15 runs (48 atoms): from 37 s (3×3×3 k-mesh, spin-polarised) to 4.0 min (196 k-points) on 16 vCPUs, summing to 21 min.", "r²SCAN single point, 2 runs (12 atoms): 8 s (108 k-points) and 13 s (784 k-points) on 4 vCPUs.", "Together these used 7.7 vCPU-hours.", "Its runs, timed or not, include those on the perfect crystal."]}}